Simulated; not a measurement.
{"formula": "Hf6Ni16Ge7", "space_group": "Fm-3m", "property": "Bader charges", "method": {"name": "r²SCAN, with Bader's analysis of the density", "program": "our DFT code", "known_error": "In our tests on over 100 crystals, our DFT code's and VASP's mean charges of an element differed by 0.01 e in the median, and by about 0.3 e at most, in perchlorates, where our DFT code's match a calculation with all the electrons."}, "notes": ["Sites are numbered by element in the order of the structure's list, and are given only where an element's atoms differ by 0.05 e or more.", "A Bader charge is not an oxidation state: in a salt it's usually smaller, and in an alloy it also counts how the atoms share the space.", "Our own script averages the atoms' charges, and gives any maximum of the density on a bond between two like atoms of a non-metal or metalloid to those atoms.", "Electrons between the atoms, as in an electride, count as an atom's unless the density has a maximum there.", "The values leave out spin–orbit coupling."], "values": {"mean_charges_e": {"Hf": 1.56, "Ni": -0.49, "Ge": -0.21}, "charges_of_unlike_sites_e": {"Ni1": -0.35, "Ni2": -0.63, "Ge1": 0.0, "Ge2": -0.25}, "mean_basin_volumes_Å3": {"Hf": 14.2, "Ni": 12.5, "Ge": 13.7}}, "structure": {"cell": {"a": 11.504}, "sites": [["Hf", "24e", 0.2948, 0, 0], ["Ni", "32f", 0.1185, 0.1185, 0.1185], ["Ni", "32f", 0.3316, 0.3316, 0.3316], ["Ge", "4a", 0, 0, 0], ["Ge", "24d", 0, 0.25, 0.25]], "relaxed_in": "r²SCAN", "starting_structure": "a calculated one from the Materials Project"}, "ground_state": {"method": "r²SCAN", "program": "our DFT code", "energy_above_hull_meV_per_atom": 0, "magnetic_order": "none"}, "run_times": {"this_property": ["Our DFT code, r²SCAN single point with Bader charges (29 atoms, 6×6×6 k-mesh): 1.8 min on 4 vCPUs (AMD EPYC)."]}}